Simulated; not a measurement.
{"formula": "Sc2Pt2SbAs", "space_group": "Pm", "property": "refractive index and optical absorption", "method": {"name": "r²SCAN with spin–orbit coupling, by independent particles, with the shift that would give HSE06's gap without the coupling, and without excitons, local fields or phonons", "program": "dft"}, "notes": ["Optical spectrum by independent particles, in the DFT code with r²SCAN and spin–orbit coupling, on the structure that r²SCAN relaxed, without excitons, local fields or phonons. Each transition is smeared by 0.1 eV, which limits how well an onset is placed.", "The remaining notes are on the crystal's structure and ground state.", "With spin–orbit coupling a gap in r²SCAN is usually too narrow, so it needn't be nearer the real one than the gap without."], "caution": "Some of these results are doubtful; see the notes after them.", "values": {"refractive_index_at_589_nm": null, "onset_of_direct_absorption_at_1_per_μm_eV": null}, "structure": {"cell": {"a": 10.818, "b": 4.419, "c": 10.82, "beta": 109.51}, "sites": [["Sc", "1a", 0, 0, 0], ["Sc", "1a", 0.2412, 0, 0.7442], ["Sc", "1a", 0.4882, 0, 0.4928], ["Sc", "1a", 0.7365, 0, 0.2499], ["Sc", "1b", 0.1224, 0.5, 0.3723], ["Sc", "1b", 0.3654, 0.5, 0.124], ["Sc", "1b", 0.611, 0.5, 0.8658], ["Sc", "1b", 0.8673, 0.5, 0.6249], ["Pt", "1a", 0.2439, 0, 0.4957], ["Pt", "1a", 0.489, 0, 0.2481], ["Pt", "1a", 0.7413, 0, 0.9964], ["Pt", "1a", 0.9957, 0, 0.7515], ["Pt", "1b", 0.121, 0.5, 0.1237], ["Pt", "1b", 0.3614, 0.5, 0.8678], ["Pt", "1b", 0.6121, 0.5, 0.616], ["Pt", "1b", 0.8632, 0.5, 0.3731], ["Sb", "1a", 0.4894, 0, 0.9955], ["Sb", "1a", 0.7409, 0, 0.7459], ["Sb", "1a", 0.9916, 0, 0.4973], ["Sb", "1b", 0.8664, 0.5, 0.1223], ["As", "1a", 0.2439, 0, 0.2479], ["As", "1b", 0.1186, 0.5, 0.873], ["As", "1b", 0.366, 0.5, 0.6195], ["As", "1b", 0.6145, 0.5, 0.372]], "relaxed_in": "r²SCAN", "starting_structure": "a calculated one from the Open Quantum Materials Database"}, "ground_state": {"method": "r²SCAN", "program": "dft", "energy_above_hull_meV_per_atom": 23, "magnetic_order": "none"}, "notes_on_the_results": {"notes": ["Since the unshifted direct gap with the coupling is so narrow, none of the figures in these notes is given as a value.", "Every transition is moved up by 0.22 eV, which without the coupling would make the least direct gap 0.42 eV, as in HSE06. The coupling narrows r²SCAN's least direct gap by 0.17 eV, to 0.03 eV, which the shift makes 0.25 eV. It narrows r²SCAN's band gap by 0.17 eV, and the same change turns the 0.42 eV in HSE06 into 0.25 eV.", "Averaged over polarisations, absorption reaches 1 per μm (10⁴ cm⁻¹) at 0.25 eV, which is at the band gap of 0.25 eV, and 10 per μm at 0.25 eV. At 589 nm (2.10 eV) it is 25 per μm.", "Up to 7 eV, the mean ε₂, smoothed by 0.1 eV, has peaks of 20 at 3.1 eV and 12 at 6.1 eV.", "With the ions held, the mean permittivity is 169.86 in the static limit, for a long-wave index of 13.03 and a birefringence of 2.817. At 589 nm the mean refractive index is 4.34 (4.29 along b, 4.35 at 16° from c and 4.39 at 36° from a), with a birefringence of 0.101. That photon's energy lies above the direct gap, so the index there is the real part of a complex one, and can change fast with the wavelength. The mean index rises by 0.1114 from 656 to 486 nm, for an Abbe number of 30.0, which doesn't count, since the crystal absorbs at or near those wavelengths.", "Sunlight (AM1.5G) offers 69.0 mA/cm² above the band gap of 0.25 eV, of which a film 500 nm thick on a mirror, with no reflection at its front, absorbs 69.0. With only the radiative loss of a perfect absorber with that gap, the film's efficiency would be 3.0%.", "Without the coupling, by the same functional and shift, absorption would reach 1 per μm at 0.42 eV, which is at its band gap of 0.42 eV; at 589 nm the absorption would be 24 per μm and the index 4.81; the film's efficiency would be 10.5%.", "The shift exceeds the unshifted direct gap with the coupling, so the strength of the absorption near the edge is uncertain. The coupling could be strong enough here to have inverted the bands, which this crystal's symmetry wouldn't show. If it has, this isn't an ordinary insulator's spectrum. With the coupling the unshifted direct gap is under 0.15 eV. In this sum one k-point at so narrow a gap stands for its whole cell of the mesh, or is missed, so the absorption near the edge and the permittivity can be out several times over.", "The remaining notes are on the crystal's structure and ground state.", "Without spin–orbit coupling, a narrow gap in r²SCAN of a compound of Sb, Te, Hg or Tl can be too wide as well as too narrow."], "on_the_method": {"known_error": "Our tests don't cover a spectrum that fails its checks."}}, "run_times": {"this_property": ["r²SCAN single point (24 atoms, 24 k-points): 22 s on 4 vCPUs (AMD EPYC).", "HSE06 single point with band energies, 2 runs (24 atoms, 48 k-points): 70 s (bands at 2 k-points) and 82 s (bands at 5 k-points) on 32 vCPUs (AMD EPYC).", "r²SCAN+SOC single point with band energies (24 atoms, 36 k-points, with a search for the band edges over many further k-points): 87 s on 16 vCPUs (AMD EPYC).", "r²SCAN+SOC ground state and band symmetries (24 atoms, 96 k-points): 16 min on 16 vCPUs (AMD EPYC).", "r²SCAN+SOC single point with independent-particle optics (24 atoms, 48 k-points, 384-point k-mesh for the optics, 700 bands): 26 min on 16 vCPUs (AMD EPYC).", "r²SCAN single point with independent-particle optics, 2 runs (24 atoms, 350 bands): 2.3 min (72 k-points, 36-point k-mesh for the optics, k·p interpolation between the k-points) and 3.5 min (48 k-points, 384-point k-mesh for the optics) on 16 vCPUs (AMD EPYC).", "Together these used 14 vCPU-hours."]}}